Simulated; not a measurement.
{"formula": "Ba2Ag3Al5", "space_group": "Ibam", "property": "plasma frequency and Fermi velocity", "method": {"name": "r²SCAN", "program": "The DFT code and BoltzTraP2 26.3.1", "known_error": "In our tests on 28 metals, its plasma frequencies missed the measured ones by 13% in the median and were mostly too high, most of all in the magnets Fe and FeSn, at 1.7 and 2.6 times the measured."}, "notes": ["BoltzTraP2 interpolated the bands from 1408 irreducible k-points. The sums over the Fermi surface are at 300 K, without spin–orbit coupling. The plasma frequency is Drude's, unscreened. All electrons are taken to have one mean free path λ, which isn't calculated. Correlations that make electrons heavier are left out."], "values": {"plasma_frequency_eV": 3.17, "rms_fermi_velocity_1e5_m_per_s": 4.46, "resistivity_times_mean_free_path_1e-16_ohm_m2": 23.3, "lowest_plasma_frequency_eV": 2.73, "highest_plasma_frequency_eV": 3.56, "resistivity_times_mean_free_path_along_best_axis_1e-16_ohm_m2": 18.1, "resistivity_times_mean_free_path_along_worst_axis_1e-16_ohm_m2": 30.9}, "structure": {"cell": {"a": 11.37, "b": 12.916, "c": 6.442}, "sites": [["Ba", "8j", 0.2415, 0.1253, 0], ["Ag", "4a", 0, 0, 0.25], ["Ag", "8j", 0.1358, 0.3807, 0], ["Al", "4b", 0.5, 0, 0.25], ["Al", "8g", 0, 0.266, 0.25], ["Al", "8j", 0.1184, 0.8667, 0]], "relaxed_in": "r²SCAN", "starting_structure": "a calculated one from the Alexandria database"}, "ground_state": {"method": "r²SCAN", "program": "dft", "energy_above_hull_meV_per_atom": 59, "magnetic_order": "none"}, "notes_on_the_results": {"notes": ["The plasma frequency is 3.56 eV along c, 3.19 along b and 2.73 along a, with a root mean square of 3.17. On their own k-mesh, these sums have 0.46 states per eV and atom at the Fermi level.", "The resistivity times λ is 18.1 × 10⁻¹⁶ Ω m² along c, 24.2 along b and 30.9 along a, with a harmonic mean of 23.3."]}, "run_times": {"this_property": ["r²SCAN single point with band energies, 10 runs (20 atoms, 96 k-points): from 13 s (bands at 37 k-points) to 54 s (bands at 704 k-points) on 16 vCPUs (AMD EPYC), summing to 5.8 min.", "BoltzTraP2, band interpolation and Boltzmann transport, 5 runs (20 atoms, 9 bands): from 3 s (37 irreducible k-points) to 11 s (1,408 irreducible k-points) on 4 vCPUs (AMD EPYC), summing to 27 s.", "Together these used 95 vCPU-minutes."]}}